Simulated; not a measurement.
{"formula": "Gd4Ru6O19", "space_group": "I23", "property": "surface energy and work function", "of": {"face": "(2 1 1)", "terminations": ["O, with O at 0.51 Å, Ru (out of RuO) at 0.79 Å, Ru at 1.11 Å and 3 O at 1.43 Å beneath it as cut", "O, with O (out of RuO) at 0.48 Å, GdO3 at 0.93 Å and RuO at 1.45 Å beneath it as cut"]}, "method": {"name": "r²SCAN on a slab", "program": "dft", "known_error": "In our r²SCAN tests on four faces of Fe and Ni, work functions were 0.25 to 1.0 eV too low, and Fe's mean surface energy matched measurement; other magnets' are untested."}, "notes": ["The surface stress is rough: in our test on one face of a metal, it went from 0.8 to 1.9 N/m with the mesh and the thickness.", "The moments are sizes, for each element's outermost atoms, however deep those lie. Each is within a sphere whose radius is about 0.4 of its atom's shortest bond, so a change in that bond at the face changes the value by that alone.", "The cut isn't flat, but goes round some atoms.", "The cut breaks 14.8 Gd–O (2.40 to 2.71 Å), 8.5 Ru–O (1.95 to 1.99 Å) and 1.1 Ru–Ru (2.41 Å) bonds per nm², for the two new faces together.", "The slab's two sides differ, so its energy and stress are their means, and any pair of numbers is in the order of the terminations.", "The slab is bare and stoichiometric. A learned potential (PET-OMat, with Tb for Gd) chose its cut and starting positions, from which r²SCAN relaxed it, with its middle held. A reconstruction may have been missed, and no other thickness was tried.", "The remaining notes are on the crystal's structure and ground state.", "Without a U, r²SCAN can turn an insulating oxide or halide with moments into a metal.", "r²SCAN can give a metal moments that are too large, or that the real one lacks, and can choose the wrong order."], "caution": "Some of these results are doubtful; see the notes after them.", "values": {"mean_surface_energy_J_per_m2": 1.26, "work_function_eV": [5.58, 5.17], "mean_tensile_surface_stress_averaged_over_directions_N_per_m": 1.4, "outer_atoms_move_out_from_slab_middle_A": [{"O": -0.28}, {"O": 0.07}], "moment_within_spheres_of_topmost_atoms_μB": [{"Ru": 0.63, "Gd": 6.91}, {"Ru": 0.6, "Gd": 6.85}], "their_moment_within_spheres_in_the_crystal_μB": [{"Ru": 0.78, "Gd": 6.91}, {"Ru": 0.78, "Gd": 6.91}]}, "structure": {"cell": {"a": 8.782}, "sites": [["Gd", "8c", 0.1578, 0.1578, 0.1578], ["Ru", "12e", 0.3627, 0.5, 0], ["O", "2a", 0, 0, 0], ["O", "12d", 0.3202, 0, 0], ["O", "24f", -0.0398, 0.3367, 0.2823]], "relaxed_in": "r²SCAN", "starting_structure": "a guess, made by putting other elements into another crystal's structure, and relaxing or resizing it with learned potentials", "slab": {"atoms": 87, "thickness_A": 10.8, "surface_cell": {"a": 7.61, "b": 12.42, "gamma": 90.0}}}, "ground_state": {"method": "r²SCAN", "program": "dft", "energy_above_hull_meV_per_atom": 80, "magnetic_order": "ferromagnetic", "kind_of_order_is_decided_in_this_method": false}, "notes_on_the_results": {"notes": ["Relaxing moves O atoms by up to 2.4 Å, so the values are of a face that has rearranged, and may no longer end as it was cut.", "The final run leaves forces of up to 0.81 eV/Å, so the slab isn't fully relaxed.", "The slab was started in the crystal's magnetic order, and no other was tried, but the spins of some Ru atoms near a face turned over.", "Another cut of this face gives 1.34 J/m², as the mean of its two sides.", "The remaining notes are on the crystal's structure and ground state.", "The crystal's relaxation moved far from the starting structure.", "The magnetic order is undecided, since the lowest states are too close to rank with confidence.", "The ground state leaves out spin–orbit coupling, which is strong on Ru, and can change or remove the moments, and with them the order and any gap."]}, "run_times": {"this_property": ["The learned potential PET-OMat, first guess at the structure, which DFT may not use (29 atoms): 13 s on 4 vCPUs (Intel Xeon).", "The learned potential PET-OMat, screening and relaxations of candidate slabs, 4 runs: from 1.9 min (at most 96 atoms, 1 face) to 3.3 min (at most 143 atoms, 2 faces) on 16 vCPUs (Intel Xeon), summing to 10 min.", "r²SCAN relaxation in a fixed cell, 6 runs (spin-polarised, cell with vacuum): from 11 min (58 atoms, 25 k-points, 11 steps) to 53 min (87 atoms, 15 k-points, 30 steps) on 16 vCPUs (Intel Xeon), summing to 3.0 h.", "r²SCAN single point, 9 runs (spin-polarised): from 5.1 min (29 atoms, 704 k-points) to 21 min (87 atoms, 40 k-points, cell with vacuum) on 16 vCPUs (Intel Xeon), summing to 1.7 h.", "Together these used 77 vCPU-hours.", "These runs were for 6 cuts of its faces together."]}}